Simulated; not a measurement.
{"formula": "Cs2PtC2", "space_group": "P-3m1", "property": "point defect", "of": {"defect": "Cs vacancy"}, "method": {"name": "HSE06 supercell at one k-point, with the atoms held where r²SCAN left them after a search in PBEsol, and corrected for its size", "program": "VASP 6.6.1, with our DFT code for the band gap and the permittivities, and pydefect 0.10.1 for the correction"}, "notes": ["Charges from +3 to −1 were calculated, in a supercell of 50 atoms whose images lie 11.4 Å apart. There, at one mean-value k-point, away from Γ, VASP relaxed eight defect structures with PBEsol, and then, with r²SCAN, the best at each charge that the defect held. A relaxation stops, often at its first step in the second functional, once it is predicted to gain under 4 meV more in the first or 8 meV in the second, and that gain is counted. One that runs out of steps may have up to 50 meV left. The size correction (after Kumagai and Oba) uses a static permittivity of 7 to 27 by axis.", "The remaining notes are on the crystal's structure and ground state.", "In an intermetallic compound, boride, carbide or silicide of a transition metal, the gap in r²SCAN can be too wide as well as too narrow.", "With spin–orbit coupling a gap in r²SCAN is usually too narrow, so it needn't be nearer the real one than the gap without."], "caution": "Some of these results are doubtful; see the notes after them.", "values": {"stable_charges": null, "transition_levels": null}, "structure": {"cell": {"a": 5.69, "c": 5.216}, "sites": [["Cs", "2d", "1/3", "2/3", 0.2757], ["Pt", "1a", 0, 0, 0], ["C", "2c", 0, 0, 0.3786]], "relaxed_in": "r²SCAN", "starting_structure": "a measured one from the Crystallography Open Database"}, "ground_state": {"method": "r²SCAN", "program": "our DFT code", "energy_above_hull_meV_per_atom": 0, "magnetic_order": "none"}, "notes_on_the_results": {"notes": ["VASP then ran HSE06 on two of the defect's structures and on the perfect cell, with the atoms held. Those are the states that were stable in r²SCAN or might become so, and the hybrid hasn't tested any other charge. The valence-band top is the perfect cell's highest level, moved by r²SCAN's step from its k-point to the true top, and the gap of 1.9 eV is HSE06's by our DFT code. These values leave out spin–orbit coupling, which narrows the ground state's gap by 0.41 eV.", "Its levels in HSE06 aren't settled, since not every run finished soundly.", "Counting from the valence-band top, the study from r²SCAN's energies, in the same gap, has (0/−1) shallow, about 0.051 eV from the valence-band top by a hydrogen-like model.", "These further numbers aren't settled. HSE06 has only a state at a charge of −1, and so no level."], "on_the_method": {"known_error": "This sort of defect wasn't checked systematically, but donors' levels deeper than 0.1 eV were 0.3 eV from measured ones on average, and anion vacancies' 0.5 eV."}}, "run_times": {"this_property": ["Our DFT code, r²SCAN single point, 2 runs (5 atoms): 7 s (80 k-points) and 7 s (336 k-points) on 4 vCPUs (AMD EPYC).", "Our DFT code, HSE06 single point with band energies (5 atoms, 5×5×5 k-mesh, bands at 8 k-points): 74 s on 16 vCPUs (Intel Xeon).", "Our DFT code, r²SCAN single point with band energies (5 atoms, 150 k-points, bands at 4 k-points): 7 s on 4 vCPUs (Intel Xeon).", "Our DFT code, r²SCAN DFPT Γ-point phonons, permittivity and Born charges with their ground state (5 atoms, 180 k-points, 9×9×9 k-mesh for the density and further k-points of its own for the field's response): 30 s on 16 vCPUs (AMD EPYC).", "Our DFT code, r²SCAN DFPT Γ-point phonons with their ground state (5 atoms, 750 k-points): 24 s on 16 vCPUs (AMD EPYC).", "pydefect, finite-size charge corrections, 9 runs: 2 to 3 s each on 4 vCPUs (AMD EPYC), summing to 20 s.", "Its runs, timed or not, include those on the perfect crystal, and the semilocal search for the defect's structures."]}}